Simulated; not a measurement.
{"formula": "TiPdCd", "space_group": "P4/nmm", "property": "plasma frequency and Fermi velocity", "method": {"name": "r²SCAN", "program": "The DFT code and BoltzTraP2 26.3.1", "known_error": "In our tests on 28 metals, its plasma frequencies missed the measured ones by 13% in the median and were mostly too high, most of all in the magnets Fe and FeSn, at 1.7 and 2.6 times the measured."}, "notes": ["BoltzTraP2 interpolated the bands from 1200 irreducible k-points. The sums over the Fermi surface are at 300 K, without spin–orbit coupling. The plasma frequency is Drude's, unscreened. All electrons are taken to have one mean free path λ, which isn't calculated. Correlations that make electrons heavier are left out."], "values": {"plasma_frequency_eV": 4.86, "rms_fermi_velocity_1e5_m_per_s": 5.14, "resistivity_times_mean_free_path_1e-16_ohm_m2": 12.1, "lowest_plasma_frequency_eV": 2.76, "highest_plasma_frequency_eV": 5.62, "resistivity_times_mean_free_path_along_best_axis_1e-16_ohm_m2": 9.16, "resistivity_times_mean_free_path_along_worst_axis_1e-16_ohm_m2": 32.8}, "structure": {"origin_choice": 2, "cell": {"a": 3.125, "c": 10.59}, "sites": [["Ti", "2c", 0.25, 0.25, 0.0814], ["Pd", "2c", 0.25, 0.25, 0.7789], ["Cd", "2c", 0.25, 0.25, 0.3956]], "relaxed_in": "r²SCAN", "starting_structure": "a calculated one from the Alexandria database"}, "ground_state": {"method": "r²SCAN", "program": "dft", "energy_above_hull_meV_per_atom": 0, "magnetic_order": "none"}, "notes_on_the_results": {"notes": ["The plasma frequency is 5.62 eV in the ab plane and 2.76 along c, with a root mean square of 4.86. On their own k-mesh, these sums have 0.59 states per eV and atom at the Fermi level.", "The resistivity times λ is 9.16 × 10⁻¹⁶ Ω m² in the ab plane and 32.8 along c, with a harmonic mean of 12.1."]}, "run_times": {"this_property": ["r²SCAN single point with band energies, 5 runs (6 atoms, 486 k-points): from 10 s (bands at 84 k-points) to 34 s (bands at 320 k-points) on 4 vCPUs (Intel Xeon), summing to 2.2 min.", "r²SCAN single point with band energies, 2 runs (6 atoms, 486 k-points): 8 s (bands at 462 k-points) and 15 s (bands at 1,200 k-points) on 16 vCPUs (Intel Xeon).", "BoltzTraP2, band interpolation and Boltzmann transport, 4 runs (6 atoms, 4 bands): from 9 s (84 irreducible k-points) to 15 s (1,200 irreducible k-points) on 4 vCPUs (Intel Xeon), summing to 42 s.", "Together these used 18 vCPU-minutes."]}}